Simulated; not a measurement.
{"series": "Core levels after adsorption of pyrrole on bare oxides", "what_changes": "the oxide", "about": "These values are gathered from the members' own records, and the series may have further members that aren't given here. A pair of members is compared in the methods that have both. The methods disagree on it if two put it in opposite orders, each by more than any stated margin, and it's otherwise too close to tell if one is within that margin. Signs are counted likewise. A percentage is null where the mean size is within the margin. Agreement between methods doesn't show that they're right.", "quantities": [{"quantity": "C 1s binding energy from the clean face's vacuum level, in eV", "methods_and_checks": ["Plane-wave PAW DFT in VASP 6.6.1, as the difference of total energies with and without a core hole, corrected on a surface for the hole's periodic images. Each functional takes the same structure, which r²SCAN+rVV10 in our DFT code relaxed, mostly from a learned potential's proposal. Each element's binding energies are tied to one measured line, so the functionals' agreement on their size shows little, and it's their changes between members that test them. The runs have a frozen core, and on our test molecules r²SCAN's 2p shifts of Al, Si, P and S were on average 6 to 7% larger than all-electron PySCF's, by up to 0.6 eV, and some metals' were off by as large a share or more. A small shift whose initial- and final-state parts nearly cancel can be off by a larger one. A member with unlike atoms of an element gives the sort that its note names. Unless the quantity names an element, that atom can be of another element from one member to the next, as the one that binds comes first. Outside metals each face has its own zero, its vacuum level, so a change of binding energy between faces includes that of their potentials, and spectra wouldn't show it as it stands. Members can differ in their site and coverage, and their own records have the known errors."], "members": [{"member": "bare α-Al₂O₃(0001)", "note": "1s of C in pyrrole, bonded to H and 2 C, and to Al of the surface", "r²SCAN": 290.29, "HSE06": 290.33, "PBEsol": 290.35}, {"member": "bare anatase TiO₂(101)", "note": "1s of C in pyrrole, bonded to H and 2 C, and to Ti of the surface", "r²SCAN": 289.53, "HSE06": 289.62, "PBEsol": 289.57}], "agreement": {"margin": 0.1, "all methods": {"on_each_member's_sign": {"agree": 2, "disagree": 0}, "on_each_pair's_order": {"agree": 1, "disagree": 0}}, "HSE06 against r²SCAN": {"on_each_member's_sign": {"agree": 2, "disagree": 0}, "on_each_pair's_order": {"agree": 1, "disagree": 0}, "mean_difference": 0.065, "mean_absolute_difference_as_percent_of_the_mean_size": 0.0, "mean_absolute_difference_in_changes_between_members_as_percent_of_their_mean_size": 6.6}, "PBEsol against r²SCAN": {"on_each_member's_sign": {"agree": 2, "disagree": 0}, "on_each_pair's_order": {"agree": 1, "disagree": 0}, "mean_difference": 0.05, "mean_absolute_difference_as_percent_of_the_mean_size": 0.0, "mean_absolute_difference_in_changes_between_members_as_percent_of_their_mean_size": 2.6}}}, {"quantity": "shift from free pyrrole's C bonded to H and 2 C, in eV", "methods_and_checks": ["Plane-wave PAW DFT in VASP 6.6.1, as the difference of total energies with and without a core hole, corrected on a surface for the hole's periodic images. Each functional takes the same structure, which r²SCAN+rVV10 in our DFT code relaxed, mostly from a learned potential's proposal. Each element's binding energies are tied to one measured line, so the functionals' agreement on their size shows little, and it's their changes between members that test them. The runs have a frozen core, and on our test molecules r²SCAN's 2p shifts of Al, Si, P and S were on average 6 to 7% larger than all-electron PySCF's, by up to 0.6 eV, and some metals' were off by as large a share or more. A small shift whose initial- and final-state parts nearly cancel can be off by a larger one. A member with unlike atoms of an element gives the sort that its note names. Unless the quantity names an element, that atom can be of another element from one member to the next, as the one that binds comes first. Outside metals each face has its own zero, its vacuum level, so a change of binding energy between faces includes that of their potentials, and spectra wouldn't show it as it stands. Members can differ in their site and coverage, and their own records have the known errors."], "members": [{"member": "bare α-Al₂O₃(0001)", "note": "1s of C in pyrrole, bonded to H and 2 C, and to Al of the surface; counted from free pyrrole's C bonded to H and 2 C", "r²SCAN": 0.4, "HSE06": 0.4, "PBEsol": 0.37}, {"member": "bare anatase TiO₂(101)", "note": "1s of C in pyrrole, bonded to H and 2 C, and to Ti of the surface; counted from free pyrrole's C bonded to H and 2 C", "r²SCAN": -0.35, "HSE06": -0.31, "PBEsol": -0.41}], "agreement": {"margin": 0.1, "all methods": {"on_each_member's_sign": {"agree": 2, "disagree": 0}, "on_each_pair's_order": {"agree": 1, "disagree": 0}}, "HSE06 against r²SCAN": {"on_each_member's_sign": {"agree": 2, "disagree": 0}, "on_each_pair's_order": {"agree": 1, "disagree": 0}, "mean_difference": 0.02, "mean_absolute_difference_as_percent_of_the_mean_size": 5.3, "mean_absolute_difference_in_changes_between_members_as_percent_of_their_mean_size": 5.3}, "PBEsol against r²SCAN": {"on_each_member's_sign": {"agree": 2, "disagree": 0}, "on_each_pair's_order": {"agree": 1, "disagree": 0}, "mean_difference": -0.045, "mean_absolute_difference_as_percent_of_the_mean_size": 12.0, "mean_absolute_difference_in_changes_between_members_as_percent_of_their_mean_size": 4.0}}}, {"quantity": "N 1s binding energy from the clean face's vacuum level, in eV", "methods_and_checks": ["Plane-wave PAW DFT in VASP 6.6.1, as the difference of total energies with and without a core hole, corrected on a surface for the hole's periodic images. Each functional takes the same structure, which r²SCAN+rVV10 in our DFT code relaxed, mostly from a learned potential's proposal. Each element's binding energies are tied to one measured line, so the functionals' agreement on their size shows little, and it's their changes between members that test them. The runs have a frozen core, and on our test molecules r²SCAN's 2p shifts of Al, Si, P and S were on average 6 to 7% larger than all-electron PySCF's, by up to 0.6 eV, and some metals' were off by as large a share or more. A small shift whose initial- and final-state parts nearly cancel can be off by a larger one. A member with unlike atoms of an element gives the sort that its note names. Unless the quantity names an element, that atom can be of another element from one member to the next, as the one that binds comes first. Outside metals each face has its own zero, its vacuum level, so a change of binding energy between faces includes that of their potentials, and spectra wouldn't show it as it stands. Members can differ in their site and coverage, and their own records have the known errors."], "members": [{"member": "bare α-Al₂O₃(0001)", "note": "1s of N in pyrrole, bonded to H and 2 C", "r²SCAN": 405.88, "HSE06": 405.92, "PBEsol": 405.9}, {"member": "bare anatase TiO₂(101)", "note": "1s of N in pyrrole, bonded to H and 2 C", "r²SCAN": 405.43, "HSE06": 405.48, "PBEsol": 405.43}], "agreement": {"margin": 0.1, "all methods": {"on_each_member's_sign": {"agree": 2, "disagree": 0}, "on_each_pair's_order": {"agree": 1, "disagree": 0}}, "HSE06 against r²SCAN": {"on_each_member's_sign": {"agree": 2, "disagree": 0}, "on_each_pair's_order": {"agree": 1, "disagree": 0}, "mean_difference": 0.045, "mean_absolute_difference_as_percent_of_the_mean_size": 0.0, "mean_absolute_difference_in_changes_between_members_as_percent_of_their_mean_size": 2.2}, "PBEsol against r²SCAN": {"on_each_member's_sign": {"agree": 2, "disagree": 0}, "on_each_pair's_order": {"agree": 1, "disagree": 0}, "mean_difference": 0.01, "mean_absolute_difference_as_percent_of_the_mean_size": 0.0, "mean_absolute_difference_in_changes_between_members_as_percent_of_their_mean_size": 4.4}}}, {"quantity": "shift from free pyrrole's N bonded to H and 2 C, in eV", "methods_and_checks": ["Plane-wave PAW DFT in VASP 6.6.1, as the difference of total energies with and without a core hole, corrected on a surface for the hole's periodic images. Each functional takes the same structure, which r²SCAN+rVV10 in our DFT code relaxed, mostly from a learned potential's proposal. Each element's binding energies are tied to one measured line, so the functionals' agreement on their size shows little, and it's their changes between members that test them. The runs have a frozen core, and on our test molecules r²SCAN's 2p shifts of Al, Si, P and S were on average 6 to 7% larger than all-electron PySCF's, by up to 0.6 eV, and some metals' were off by as large a share or more. A small shift whose initial- and final-state parts nearly cancel can be off by a larger one. A member with unlike atoms of an element gives the sort that its note names. Unless the quantity names an element, that atom can be of another element from one member to the next, as the one that binds comes first. Outside metals each face has its own zero, its vacuum level, so a change of binding energy between faces includes that of their potentials, and spectra wouldn't show it as it stands. Members can differ in their site and coverage, and their own records have the known errors."], "members": [{"member": "bare α-Al₂O₃(0001)", "note": "1s of N in pyrrole, bonded to H and 2 C; counted from free pyrrole's N bonded to H and 2 C", "r²SCAN": -0.29, "HSE06": -0.26, "PBEsol": -0.35}, {"member": "bare anatase TiO₂(101)", "note": "1s of N in pyrrole, bonded to H and 2 C; counted from free pyrrole's N bonded to H and 2 C", "r²SCAN": -0.74, "HSE06": -0.7, "PBEsol": -0.82}], "agreement": {"margin": 0.1, "all methods": {"on_each_member's_sign": {"agree": 2, "disagree": 0}, "on_each_pair's_order": {"agree": 1, "disagree": 0}}, "HSE06 against r²SCAN": {"on_each_member's_sign": {"agree": 2, "disagree": 0}, "on_each_pair's_order": {"agree": 1, "disagree": 0}, "mean_difference": 0.035, "mean_absolute_difference_as_percent_of_the_mean_size": 6.8, "mean_absolute_difference_in_changes_between_members_as_percent_of_their_mean_size": 2.2}, "PBEsol against r²SCAN": {"on_each_member's_sign": {"agree": 2, "disagree": 0}, "on_each_pair's_order": {"agree": 1, "disagree": 0}, "mean_difference": -0.07, "mean_absolute_difference_as_percent_of_the_mean_size": 13.6, "mean_absolute_difference_in_changes_between_members_as_percent_of_their_mean_size": 4.4}}}, {"quantity": "shift from free pyrrole's C bonded to H, N and C, in eV", "methods_and_checks": ["Plane-wave PAW DFT in VASP 6.6.1, as the difference of total energies with and without a core hole, corrected on a surface for the hole's periodic images. Each functional takes the same structure, which r²SCAN+rVV10 in our DFT code relaxed, mostly from a learned potential's proposal. Each element's binding energies are tied to one measured line, so the functionals' agreement on their size shows little, and it's their changes between members that test them. The runs have a frozen core, and on our test molecules r²SCAN's 2p shifts of Al, Si, P and S were on average 6 to 7% larger than all-electron PySCF's, by up to 0.6 eV, and some metals' were off by as large a share or more. A small shift whose initial- and final-state parts nearly cancel can be off by a larger one. A member with unlike atoms of an element gives the sort that its note names. Unless the quantity names an element, that atom can be of another element from one member to the next, as the one that binds comes first. Outside metals each face has its own zero, its vacuum level, so a change of binding energy between faces includes that of their potentials, and spectra wouldn't show it as it stands. Members can differ in their site and coverage, and their own records have the known errors."], "members": [{"member": "bare α-Al₂O₃(0001)", "note": "1s of C in pyrrole, bonded to H, C and N; the mean of 1 at -0.03 and 1 at 0.22 in r²SCAN; counted from free pyrrole's C bonded to H, N and C", "r²SCAN": 0.1, "HSE06": 0.11, "PBEsol": 0.04}, {"member": "bare anatase TiO₂(101)", "note": "1s of C in pyrrole, bonded to H, N and C; counted from free pyrrole's C bonded to H, N and C", "r²SCAN": -0.38, "HSE06": -0.35, "PBEsol": -0.46}], "agreement": {"margin": 0.1, "all methods": {"on_each_member's_sign": {"agree": 1, "disagree": 0, "too_close_to_tell": 1}, "on_each_pair's_order": {"agree": 1, "disagree": 0}}, "HSE06 against r²SCAN": {"on_each_member's_sign": {"agree": 1, "disagree": 0, "too_close_to_tell": 1}, "on_each_pair's_order": {"agree": 1, "disagree": 0}, "mean_difference": 0.02, "mean_absolute_difference_as_percent_of_the_mean_size": 8.3, "mean_absolute_difference_in_changes_between_members_as_percent_of_their_mean_size": 4.2}, "PBEsol against r²SCAN": {"on_each_member's_sign": {"agree": 1, "disagree": 0, "too_close_to_tell": 1}, "on_each_pair's_order": {"agree": 1, "disagree": 0}, "mean_difference": -0.07, "mean_absolute_difference_as_percent_of_the_mean_size": 29.2, "mean_absolute_difference_in_changes_between_members_as_percent_of_their_mean_size": 4.2}}}, {"quantity": "shift from the substrate's own line, of a surface atom that the species has changed, in eV", "methods_and_checks": ["Plane-wave PAW DFT in VASP 6.6.1, as the difference of total energies with and without a core hole, corrected on a surface for the hole's periodic images. Each functional takes the same structure, which r²SCAN+rVV10 in our DFT code relaxed, mostly from a learned potential's proposal. Each element's binding energies are tied to one measured line, so the functionals' agreement on their size shows little, and it's their changes between members that test them. The runs have a frozen core, and on our test molecules r²SCAN's 2p shifts of Al, Si, P and S were on average 6 to 7% larger than all-electron PySCF's, by up to 0.6 eV, and some metals' were off by as large a share or more. A small shift whose initial- and final-state parts nearly cancel can be off by a larger one. A member with unlike atoms of an element gives the sort that its note names. Unless the quantity names an element, that atom can be of another element from one member to the next, as the one that binds comes first. Outside metals each face has its own zero, its vacuum level, so a change of binding energy between faces includes that of their potentials, and spectra wouldn't show it as it stands. Members can differ in their site and coverage, and their own records have the known errors."], "members": [{"member": "bare α-Al₂O₃(0001)", "note": "2p3/2 of surface Al bonded to 3 O, and to C of the species", "r²SCAN": -0.37, "HSE06": -0.32, "PBEsol": -0.24}, {"member": "bare anatase TiO₂(101)", "note": "2p3/2 of surface Ti bonded to 5 O, and to C of the species; its own record has a doubt. Its energy was slow to settle, probably as electrons drifted into a level that the hole pulls down, so every functional's value may include some or all of that transfer.", "HSE06": -0.19, "PBEsol": -0.09}]}]}